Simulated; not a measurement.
{"series": "A film of wurtzite Al₀.₆₇Sc₀.₃₃N (0001), 8 cation planes thick, at the polar bulk's lattice, between two like electrodes, with Nb in place of the metal of the electrode's first plane at the top face", "what_changes": "both electrodes", "about": "These values are gathered from the members' own records, and the series may have further members that aren't given here. A pair of members is compared in the methods that have both. The methods disagree on it if two put it in opposite orders, each by more than any stated margin, and it's otherwise too close to tell if one is within that margin. Signs are counted likewise. A percentage is null where the mean size is within the margin. Agreement between methods doesn't show that they're right.", "quantities": [{"quantity": "the electron barrier at the top electrode, with the polarisation pointing towards it, with HSE06's band edges, in eV", "methods_and_checks": ["Each is a shorted, periodic stack at 0 K, relaxed in r²SCAN+rVV10 in VASP from one domain, with interfaces that the learned potential PET-MAD proposed. The other methods are single points on that structure. The electrodes are strained onto the film, by amounts and in cells that can differ between members. An alloy is one ordered arrangement. A stack with an electrode of pure Fe, Co or Ni has collinear spin, and any other has no spin, even if it's magnetic. A barrier is the distance from the Fermi level to the film's band edge, extrapolated to its outermost cations along the straight line of the electrostatic potential at its middle's atoms, whose slope is the field. In a polar (001) fluorite that line is fitted with a tail from each face, which falls to 31% a plane, so its field is the one that the middle would have without the faces' distortions. The values with HSE06's edges are r²SCAN+rVV10's, moved by HSE06's shift of the edge in the film's bulk, so for one bulk their changes are r²SCAN+rVV10's own. These ideal interfaces miss our marks against measured ones, which are rough, oxidised and full of defects. Our 52 barriers with HSE06's edges are a mean of 0.6 eV (28%) off, counting three that we couldn't calculate as wholly wrong, and their changes between electrodes 0.47 eV (94%), with 71% of signs right. In GaN the Fermi level always came out too near the valence band, by up to 1.2 eV. In our own tests, HSE06 in the whole stack differed from its edges alone by a mean of 0.15 eV, and by up to 0.7 (25%). An electrode twice as thick moved two stacks' barriers by up to 0.07 eV (3%), and Quantum ESPRESSO matched VASP's PBEsol barriers to a mean of 0.01 eV (under 1%). Faces of nearly the same energy can have very different barriers, and the search can miss a lower one. Between HfO₂, Hf₀.₅Zr₀.₅O₂ and ZrO₂ on one electrode, beyond the usual shift between those films, 30% of the barriers differed by over 0.25 eV (14% of their mean), and the worst by 2.5 eV, which can reverse the change on switching. So such a difference may come from the face that was found, and not from the film or electrode."], "members": [{"member": "Mo(110)", "note": "Its cell has 83 Å², with an electrode strained by up to 4%.", "HSE06's edges on r²SCAN+rVV10's line-up": 1.71}, {"member": "Pt(111)", "note": "Its cell has 28 Å², with an electrode strained by up to 2%. It has doubts on a distorted electrode.", "HSE06's edges on r²SCAN+rVV10's line-up": 2.02}, {"member": "Ti-ended TiN(111)", "note": "Its cell has 28 Å², with an electrode strained by up to 6%.", "HSE06's edges on r²SCAN+rVV10's line-up": 1.97}]}, {"quantity": "the electron barrier at the top electrode, with the polarisation pointing towards it, in eV", "methods_and_checks": ["Each is a shorted, periodic stack at 0 K, relaxed in r²SCAN+rVV10 in VASP from one domain, with interfaces that the learned potential PET-MAD proposed. The other methods are single points on that structure. The electrodes are strained onto the film, by amounts and in cells that can differ between members. An alloy is one ordered arrangement. A stack with an electrode of pure Fe, Co or Ni has collinear spin, and any other has no spin, even if it's magnetic. A barrier is the distance from the Fermi level to the film's band edge, extrapolated to its outermost cations along the straight line of the electrostatic potential at its middle's atoms, whose slope is the field. In a polar (001) fluorite that line is fitted with a tail from each face, which falls to 31% a plane, so its field is the one that the middle would have without the faces' distortions. These ideal interfaces miss our marks against measured ones, which are rough, oxidised and full of defects. Our 52 barriers with HSE06's edges are a mean of 0.6 eV (28%) off, counting three that we couldn't calculate as wholly wrong, and their changes between electrodes 0.47 eV (94%), with 71% of signs right. In GaN the Fermi level always came out too near the valence band, by up to 1.2 eV. In our own tests, HSE06 in the whole stack differed from its edges alone by a mean of 0.15 eV, and by up to 0.7 (25%). An electrode twice as thick moved two stacks' barriers by up to 0.07 eV (3%), and Quantum ESPRESSO matched VASP's PBEsol barriers to a mean of 0.01 eV (under 1%). Faces of nearly the same energy can have very different barriers, and the search can miss a lower one. Between HfO₂, Hf₀.₅Zr₀.₅O₂ and ZrO₂ on one electrode, beyond the usual shift between those films, 30% of the barriers differed by over 0.25 eV (14% of their mean), and the worst by 2.5 eV, which can reverse the change on switching. So such a difference may come from the face that was found, and not from the film or electrode."], "members": [{"member": "Mo(110)", "note": "Its cell has 83 Å², with an electrode strained by up to 4%.", "r²SCAN+rVV10": 1.37, "PBEsol": 1.1, "LDA": 1.04, "RPBE": 1.21, "TASK": 1.71}, {"member": "Pt(111)", "note": "Its cell has 28 Å², with an electrode strained by up to 2%. It has doubts on a distorted electrode.", "r²SCAN+rVV10": 1.68, "PBEsol": 1.38, "LDA": 1.32, "RPBE": 1.5, "TASK": 2.05}, {"member": "Ti-ended TiN(111)", "note": "Its cell has 28 Å², with an electrode strained by up to 6%.", "r²SCAN+rVV10": 1.64, "PBEsol": 1.39, "LDA": 1.34, "RPBE": 1.5, "TASK": 1.98}], "agreement": {"margin": 0.05, "all methods": {"on_each_member's_sign": {"agree": 3, "disagree": 0}, "on_each_pair's_order": {"agree": 2, "disagree": 0, "too_close_to_tell": 1}}, "PBEsol against r²SCAN+rVV10": {"on_each_member's_sign": {"agree": 3, "disagree": 0}, "on_each_pair's_order": {"agree": 2, "disagree": 0, "too_close_to_tell": 1}, "mean_difference": -0.273, "mean_absolute_difference_as_percent_of_the_mean_size": 17.5, "mean_absolute_difference_in_changes_between_members_as_percent_of_their_mean_size": 16.1}, "LDA against r²SCAN+rVV10": {"on_each_member's_sign": {"agree": 3, "disagree": 0}, "on_each_pair's_order": {"agree": 2, "disagree": 0, "too_close_to_tell": 1}, "mean_difference": -0.33, "mean_absolute_difference_as_percent_of_the_mean_size": 21.1, "mean_absolute_difference_in_changes_between_members_as_percent_of_their_mean_size": 19.4}, "RPBE against r²SCAN+rVV10": {"on_each_member's_sign": {"agree": 3, "disagree": 0}, "on_each_pair's_order": {"agree": 2, "disagree": 0, "too_close_to_tell": 1}, "mean_difference": -0.16, "mean_absolute_difference_as_percent_of_the_mean_size": 10.2, "mean_absolute_difference_in_changes_between_members_as_percent_of_their_mean_size": 12.9}, "TASK against r²SCAN+rVV10": {"on_each_member's_sign": {"agree": 3, "disagree": 0}, "on_each_pair's_order": {"agree": 2, "disagree": 0, "too_close_to_tell": 1}, "mean_difference": 0.35, "mean_absolute_difference_as_percent_of_the_mean_size": 22.4, "mean_absolute_difference_in_changes_between_members_as_percent_of_their_mean_size": 9.7}}}, {"quantity": "the electron barrier at the top electrode, with the polarisation pointing away from it, with HSE06's band edges, in eV", "methods_and_checks": ["Each is a shorted, periodic stack at 0 K, relaxed in r²SCAN+rVV10 in VASP from one domain, with interfaces that the learned potential PET-MAD proposed. The other methods are single points on that structure. The electrodes are strained onto the film, by amounts and in cells that can differ between members. An alloy is one ordered arrangement. A stack with an electrode of pure Fe, Co or Ni has collinear spin, and any other has no spin, even if it's magnetic. A barrier is the distance from the Fermi level to the film's band edge, extrapolated to its outermost cations along the straight line of the electrostatic potential at its middle's atoms, whose slope is the field. In a polar (001) fluorite that line is fitted with a tail from each face, which falls to 31% a plane, so its field is the one that the middle would have without the faces' distortions. The values with HSE06's edges are r²SCAN+rVV10's, moved by HSE06's shift of the edge in the film's bulk, so for one bulk their changes are r²SCAN+rVV10's own. These ideal interfaces miss our marks against measured ones, which are rough, oxidised and full of defects. Our 52 barriers with HSE06's edges are a mean of 0.6 eV (28%) off, counting three that we couldn't calculate as wholly wrong, and their changes between electrodes 0.47 eV (94%), with 71% of signs right. In GaN the Fermi level always came out too near the valence band, by up to 1.2 eV. In our own tests, HSE06 in the whole stack differed from its edges alone by a mean of 0.15 eV, and by up to 0.7 (25%). An electrode twice as thick moved two stacks' barriers by up to 0.07 eV (3%), and Quantum ESPRESSO matched VASP's PBEsol barriers to a mean of 0.01 eV (under 1%). Faces of nearly the same energy can have very different barriers, and the search can miss a lower one. Between HfO₂, Hf₀.₅Zr₀.₅O₂ and ZrO₂ on one electrode, beyond the usual shift between those films, 30% of the barriers differed by over 0.25 eV (14% of their mean), and the worst by 2.5 eV, which can reverse the change on switching. So such a difference may come from the face that was found, and not from the film or electrode."], "members": [{"member": "Mo(110)", "note": "Its cell has 83 Å², with an electrode strained by up to 4%.", "HSE06's edges on r²SCAN+rVV10's line-up": 1.02}, {"member": "Pt(111)", "note": "Its cell has 28 Å², with an electrode strained by up to 2%. It has doubts on a distorted electrode.", "HSE06's edges on r²SCAN+rVV10's line-up": 1.17}, {"member": "Ti-ended TiN(111)", "note": "Its cell has 28 Å², with an electrode strained by up to 6%.", "HSE06's edges on r²SCAN+rVV10's line-up": 1.07}]}, {"quantity": "the electron barrier at the top electrode, with the polarisation pointing away from it, in eV", "methods_and_checks": ["Each is a shorted, periodic stack at 0 K, relaxed in r²SCAN+rVV10 in VASP from one domain, with interfaces that the learned potential PET-MAD proposed. The other methods are single points on that structure. The electrodes are strained onto the film, by amounts and in cells that can differ between members. An alloy is one ordered arrangement. A stack with an electrode of pure Fe, Co or Ni has collinear spin, and any other has no spin, even if it's magnetic. A barrier is the distance from the Fermi level to the film's band edge, extrapolated to its outermost cations along the straight line of the electrostatic potential at its middle's atoms, whose slope is the field. In a polar (001) fluorite that line is fitted with a tail from each face, which falls to 31% a plane, so its field is the one that the middle would have without the faces' distortions. These ideal interfaces miss our marks against measured ones, which are rough, oxidised and full of defects. Our 52 barriers with HSE06's edges are a mean of 0.6 eV (28%) off, counting three that we couldn't calculate as wholly wrong, and their changes between electrodes 0.47 eV (94%), with 71% of signs right. In GaN the Fermi level always came out too near the valence band, by up to 1.2 eV. In our own tests, HSE06 in the whole stack differed from its edges alone by a mean of 0.15 eV, and by up to 0.7 (25%). An electrode twice as thick moved two stacks' barriers by up to 0.07 eV (3%), and Quantum ESPRESSO matched VASP's PBEsol barriers to a mean of 0.01 eV (under 1%). Faces of nearly the same energy can have very different barriers, and the search can miss a lower one. Between HfO₂, Hf₀.₅Zr₀.₅O₂ and ZrO₂ on one electrode, beyond the usual shift between those films, 30% of the barriers differed by over 0.25 eV (14% of their mean), and the worst by 2.5 eV, which can reverse the change on switching. So such a difference may come from the face that was found, and not from the film or electrode."], "members": [{"member": "Mo(110)", "note": "Its cell has 83 Å², with an electrode strained by up to 4%.", "r²SCAN+rVV10": 0.68, "PBEsol": 0.5, "LDA": 0.47, "RPBE": 0.59, "TASK": 0.95}, {"member": "Pt(111)", "note": "Its cell has 28 Å², with an electrode strained by up to 2%. It has doubts on a distorted electrode.", "r²SCAN+rVV10": 0.83, "PBEsol": 0.62, "LDA": 0.58, "RPBE": 0.71, "TASK": 1.13}, {"member": "Ti-ended TiN(111)", "note": "Its cell has 28 Å², with an electrode strained by up to 6%.", "r²SCAN+rVV10": 0.74, "PBEsol": 0.54, "LDA": 0.51, "RPBE": 0.63, "TASK": 1.01}], "agreement": {"margin": 0.05, "all methods": {"on_each_member's_sign": {"agree": 3, "disagree": 0}, "on_each_pair's_order": {"agree": 2, "disagree": 0, "too_close_to_tell": 1}}, "PBEsol against r²SCAN+rVV10": {"on_each_member's_sign": {"agree": 3, "disagree": 0}, "on_each_pair's_order": {"agree": 2, "disagree": 0, "too_close_to_tell": 1}, "mean_difference": -0.197, "mean_absolute_difference_as_percent_of_the_mean_size": 26.2, "mean_absolute_difference_in_changes_between_members_as_percent_of_their_mean_size": 20.0}, "LDA against r²SCAN+rVV10": {"on_each_member's_sign": {"agree": 3, "disagree": 0}, "on_each_pair's_order": {"agree": 2, "disagree": 0, "too_close_to_tell": 1}, "mean_difference": -0.23, "mean_absolute_difference_as_percent_of_the_mean_size": 30.7, "mean_absolute_difference_in_changes_between_members_as_percent_of_their_mean_size": 26.7}, "RPBE against r²SCAN+rVV10": {"on_each_member's_sign": {"agree": 3, "disagree": 0}, "on_each_pair's_order": {"agree": 2, "disagree": 0, "too_close_to_tell": 1}, "mean_difference": -0.107, "mean_absolute_difference_as_percent_of_the_mean_size": 14.2, "mean_absolute_difference_in_changes_between_members_as_percent_of_their_mean_size": 20.0}, "TASK against r²SCAN+rVV10": {"on_each_member's_sign": {"agree": 3, "disagree": 0}, "on_each_pair's_order": {"agree": 3, "disagree": 0}, "mean_difference": 0.28, "mean_absolute_difference_as_percent_of_the_mean_size": 37.3, "mean_absolute_difference_in_changes_between_members_as_percent_of_their_mean_size": 20.0}}}, {"quantity": "the upward polarisation in the film's middle, as a share of the bulk's at the same strain, after relaxing from the upward state", "methods_and_checks": ["Each is a shorted, periodic stack at 0 K, relaxed in r²SCAN+rVV10 in VASP from one domain, with interfaces that the learned potential PET-MAD proposed. The other methods are single points on that structure. The electrodes are strained onto the film, by amounts and in cells that can differ between members. An alloy is one ordered arrangement. A stack with an electrode of pure Fe, Co or Ni has collinear spin, and any other has no spin, even if it's magnetic. The barriers' changes on switching also miss our mark. Eight are a mean of 0.7 eV (130%) from measured ones, which is worse than guessing no change. SrRuO₃'s screening length on BaTiO₃ is 2.1 and 3.4 times two measured ones. An electrode twice as thick moved two stacks' changes by 0.05 eV (14 and 10%). Faces of nearly the same energy can have very different barriers, and the search can miss a lower one. Between HfO₂, Hf₀.₅Zr₀.₅O₂ and ZrO₂ on one electrode, beyond the usual shift between those films, 30% of the barriers differed by over 0.25 eV (14% of their mean), and the worst by 2.5 eV, which can reverse the change on switching. So such a difference may come from the face that was found, and not from the film or electrode."], "members": [{"member": "Mo(110)", "note": "Its cell has 83 Å², with an electrode strained by up to 4%.", "r²SCAN+rVV10": 1.02}, {"member": "Pt(111)", "note": "Its cell has 28 Å², with an electrode strained by up to 2%. It has doubts on a distorted electrode.", "r²SCAN+rVV10": 0.99}, {"member": "Ti-ended TiN(111)", "note": "Its cell has 28 Å², with an electrode strained by up to 6%.", "r²SCAN+rVV10": 1.05}]}, {"quantity": "the downward polarisation in the film's middle, as a share of the bulk's at the same strain, after relaxing from the downward state", "methods_and_checks": ["Each is a shorted, periodic stack at 0 K, relaxed in r²SCAN+rVV10 in VASP from one domain, with interfaces that the learned potential PET-MAD proposed. The other methods are single points on that structure. The electrodes are strained onto the film, by amounts and in cells that can differ between members. An alloy is one ordered arrangement. A stack with an electrode of pure Fe, Co or Ni has collinear spin, and any other has no spin, even if it's magnetic. The barriers' changes on switching also miss our mark. Eight are a mean of 0.7 eV (130%) from measured ones, which is worse than guessing no change. SrRuO₃'s screening length on BaTiO₃ is 2.1 and 3.4 times two measured ones. An electrode twice as thick moved two stacks' changes by 0.05 eV (14 and 10%). Faces of nearly the same energy can have very different barriers, and the search can miss a lower one. Between HfO₂, Hf₀.₅Zr₀.₅O₂ and ZrO₂ on one electrode, beyond the usual shift between those films, 30% of the barriers differed by over 0.25 eV (14% of their mean), and the worst by 2.5 eV, which can reverse the change on switching. So such a difference may come from the face that was found, and not from the film or electrode."], "members": [{"member": "Mo(110)", "note": "Its cell has 83 Å², with an electrode strained by up to 4%.", "r²SCAN+rVV10": 1.04}, {"member": "Pt(111)", "note": "Its cell has 28 Å², with an electrode strained by up to 2%. It has doubts on a distorted electrode.", "r²SCAN+rVV10": 1.07}, {"member": "Ti-ended TiN(111)", "note": "Its cell has 28 Å², with an electrode strained by up to 6%.", "r²SCAN+rVV10": 1.05}]}, {"quantity": "the top electrode's electron barrier with the polarisation pointing away from it, less that with it pointing towards it, in eV", "methods_and_checks": ["Each is a shorted, periodic stack at 0 K, relaxed in r²SCAN+rVV10 in VASP from one domain, with interfaces that the learned potential PET-MAD proposed. The other methods are single points on that structure. The electrodes are strained onto the film, by amounts and in cells that can differ between members. An alloy is one ordered arrangement. A stack with an electrode of pure Fe, Co or Ni has collinear spin, and any other has no spin, even if it's magnetic. A barrier is the distance from the Fermi level to the film's band edge, extrapolated to its outermost cations along the straight line of the electrostatic potential at its middle's atoms, whose slope is the field. In a polar (001) fluorite that line is fitted with a tail from each face, which falls to 31% a plane, so its field is the one that the middle would have without the faces' distortions. A cubic electrode on a perovskite starts from one registry in both polarities, and otherwise each polarity has its own lowest interfaces. A change in their bonding can outweigh the imperfect screening, and reverse the sign. The barriers' changes on switching also miss our mark. Eight are a mean of 0.7 eV (130%) from measured ones, which is worse than guessing no change. SrRuO₃'s screening length on BaTiO₃ is 2.1 and 3.4 times two measured ones. An electrode twice as thick moved two stacks' changes by 0.05 eV (14 and 10%). Faces of nearly the same energy can have very different barriers, and the search can miss a lower one. Between HfO₂, Hf₀.₅Zr₀.₅O₂ and ZrO₂ on one electrode, beyond the usual shift between those films, 30% of the barriers differed by over 0.25 eV (14% of their mean), and the worst by 2.5 eV, which can reverse the change on switching. So such a difference may come from the face that was found, and not from the film or electrode."], "members": [{"member": "Mo(110)", "note": "Its cell has 83 Å², with an electrode strained by up to 4%.", "r²SCAN+rVV10": -0.69, "PBEsol": -0.6, "LDA": -0.57, "RPBE": -0.63, "TASK": -0.77}, {"member": "Pt(111)", "note": "Its cell has 28 Å², with an electrode strained by up to 2%. It has doubts on a distorted electrode.", "r²SCAN+rVV10": -0.85, "PBEsol": -0.76, "LDA": -0.74, "RPBE": -0.78, "TASK": -0.92}, {"member": "Ti-ended TiN(111)", "note": "Its cell has 28 Å², with an electrode strained by up to 6%.", "r²SCAN+rVV10": -0.9, "PBEsol": -0.85, "LDA": -0.83, "RPBE": -0.87, "TASK": -0.96}], "agreement": {"margin": 0.05, "all methods": {"on_each_member's_sign": {"agree": 3, "disagree": 0}, "on_each_pair's_order": {"agree": 2, "disagree": 0, "too_close_to_tell": 1}}, "PBEsol against r²SCAN+rVV10": {"on_each_member's_sign": {"agree": 3, "disagree": 0}, "on_each_pair's_order": {"agree": 2, "disagree": 0, "too_close_to_tell": 1}, "mean_difference": 0.0767, "mean_absolute_difference_as_percent_of_the_mean_size": 9.4, "mean_absolute_difference_in_changes_between_members_as_percent_of_their_mean_size": 19.0}, "LDA against r²SCAN+rVV10": {"on_each_member's_sign": {"agree": 3, "disagree": 0}, "on_each_pair's_order": {"agree": 2, "disagree": 0, "too_close_to_tell": 1}, "mean_difference": 0.1, "mean_absolute_difference_as_percent_of_the_mean_size": 12.3, "mean_absolute_difference_in_changes_between_members_as_percent_of_their_mean_size": 23.8}, "RPBE against r²SCAN+rVV10": {"on_each_member's_sign": {"agree": 3, "disagree": 0}, "on_each_pair's_order": {"agree": 2, "disagree": 0, "too_close_to_tell": 1}, "mean_difference": 0.0533, "mean_absolute_difference_as_percent_of_the_mean_size": 6.6, "mean_absolute_difference_in_changes_between_members_as_percent_of_their_mean_size": 19.0}, "TASK against r²SCAN+rVV10": {"on_each_member's_sign": {"agree": 3, "disagree": 0}, "on_each_pair's_order": {"agree": 2, "disagree": 0, "too_close_to_tell": 1}, "mean_difference": -0.07, "mean_absolute_difference_as_percent_of_the_mean_size": 8.6, "mean_absolute_difference_in_changes_between_members_as_percent_of_their_mean_size": 9.5}}}, {"quantity": "the top electrode's effective screening length, in Å", "methods_and_checks": ["Each is a shorted, periodic stack at 0 K, relaxed in r²SCAN+rVV10 in VASP from one domain, with interfaces that the learned potential PET-MAD proposed. The other methods are single points on that structure. The electrodes are strained onto the film, by amounts and in cells that can differ between members. An alloy is one ordered arrangement. A stack with an electrode of pure Fe, Co or Ni has collinear spin, and any other has no spin, even if it's magnetic. A barrier is the distance from the Fermi level to the film's band edge, extrapolated to its outermost cations along the straight line of the electrostatic potential at its middle's atoms, whose slope is the field. In a polar (001) fluorite that line is fitted with a tail from each face, which falls to 31% a plane, so its field is the one that the middle would have without the faces' distortions. The effective screening length is ε₀ times the barrier's change on switching, over the displacement field's. A cubic electrode on a perovskite starts from one registry in both polarities, and otherwise each polarity has its own lowest interfaces. A change in their bonding can outweigh the imperfect screening, and reverse the sign. The barriers' changes on switching also miss our mark. Eight are a mean of 0.7 eV (130%) from measured ones, which is worse than guessing no change. SrRuO₃'s screening length on BaTiO₃ is 2.1 and 3.4 times two measured ones. An electrode twice as thick moved two stacks' changes by 0.05 eV (14 and 10%). Faces of nearly the same energy can have very different barriers, and the search can miss a lower one. Between HfO₂, Hf₀.₅Zr₀.₅O₂ and ZrO₂ on one electrode, beyond the usual shift between those films, 30% of the barriers differed by over 0.25 eV (14% of their mean), and the worst by 2.5 eV, which can reverse the change on switching. So such a difference may come from the face that was found, and not from the film or electrode."], "members": [{"member": "Mo(110)", "note": "Its cell has 83 Å², with an electrode strained by up to 4%.", "r²SCAN+rVV10": -0.027}, {"member": "Pt(111)", "note": "Its cell has 28 Å², with an electrode strained by up to 2%. It has doubts on a distorted electrode.", "r²SCAN+rVV10": -0.034}, {"member": "Ti-ended TiN(111)", "note": "Its cell has 28 Å², with an electrode strained by up to 6%.", "r²SCAN+rVV10": -0.035}]}, {"quantity": "the built-in voltage, as the top's electron barrier less the bottom's at no displacement field, in V", "methods_and_checks": ["Each is a shorted, periodic stack at 0 K, relaxed in r²SCAN+rVV10 in VASP from one domain, with interfaces that the learned potential PET-MAD proposed. The other methods are single points on that structure. The electrodes are strained onto the film, by amounts and in cells that can differ between members. An alloy is one ordered arrangement. A stack with an electrode of pure Fe, Co or Ni has collinear spin, and any other has no spin, even if it's magnetic. A barrier is the distance from the Fermi level to the film's band edge, extrapolated to its outermost cations along the straight line of the electrostatic potential at its middle's atoms, whose slope is the field. In a polar (001) fluorite that line is fitted with a tail from each face, which falls to 31% a plane, so its field is the one that the middle would have without the faces' distortions. The four built-in voltages that we checked against measurements were a mean of 1.3 V (about 190%) off, and two had the wrong sign. Faces of nearly the same energy can have very different barriers, and the search can miss a lower one. Between HfO₂, Hf₀.₅Zr₀.₅O₂ and ZrO₂ on one electrode, beyond the usual shift between those films, 30% of the barriers differed by over 0.25 eV (14% of their mean), and the worst by 2.5 eV, which can reverse the change on switching. So such a difference may come from the face that was found, and not from the film or electrode."], "members": [{"member": "Mo(110)", "note": "Its cell has 83 Å², with an electrode strained by up to 4%.", "r²SCAN+rVV10": -0.22, "PBEsol": -0.2, "LDA": -0.2, "RPBE": -0.2, "TASK": -0.26}, {"member": "Pt(111)", "note": "Its cell has 28 Å², with an electrode strained by up to 2%. It has doubts on a distorted electrode.", "r²SCAN+rVV10": -0.76, "PBEsol": -0.7, "LDA": -0.71, "RPBE": -0.7, "TASK": -0.91}, {"member": "Ti-ended TiN(111)", "note": "Its cell has 28 Å², with an electrode strained by up to 6%.", "r²SCAN+rVV10": -0.04, "PBEsol": -0.04, "LDA": -0.04, "RPBE": -0.03, "TASK": -0.02}], "agreement": {"margin": 0.05, "all methods": {"on_each_member's_sign": {"agree": 2, "disagree": 0, "too_close_to_tell": 1}, "on_each_pair's_order": {"agree": 3, "disagree": 0}}, "PBEsol against r²SCAN+rVV10": {"on_each_member's_sign": {"agree": 2, "disagree": 0, "too_close_to_tell": 1}, "on_each_pair's_order": {"agree": 3, "disagree": 0}, "mean_difference": 0.0267, "mean_absolute_difference_as_percent_of_the_mean_size": 7.8, "mean_absolute_difference_in_changes_between_members_as_percent_of_their_mean_size": 8.3}, "LDA against r²SCAN+rVV10": {"on_each_member's_sign": {"agree": 2, "disagree": 0, "too_close_to_tell": 1}, "on_each_pair's_order": {"agree": 3, "disagree": 0}, "mean_difference": 0.0233, "mean_absolute_difference_as_percent_of_the_mean_size": 6.9, "mean_absolute_difference_in_changes_between_members_as_percent_of_their_mean_size": 6.9}, "RPBE against r²SCAN+rVV10": {"on_each_member's_sign": {"agree": 2, "disagree": 0, "too_close_to_tell": 1}, "on_each_pair's_order": {"agree": 3, "disagree": 0}, "mean_difference": 0.03, "mean_absolute_difference_as_percent_of_the_mean_size": 8.8, "mean_absolute_difference_in_changes_between_members_as_percent_of_their_mean_size": 6.9}, "TASK against r²SCAN+rVV10": {"on_each_member's_sign": {"agree": 2, "disagree": 0, "too_close_to_tell": 1}, "on_each_pair's_order": {"agree": 3, "disagree": 0}, "mean_difference": -0.0567, "mean_absolute_difference_as_percent_of_the_mean_size": 20.6, "mean_absolute_difference_in_changes_between_members_as_percent_of_their_mean_size": 23.6}}}, {"quantity": "the energy polarised upwards less downwards, in J/m²", "methods_and_checks": ["Each is a shorted, periodic stack at 0 K, relaxed in r²SCAN+rVV10 in VASP from one domain, with interfaces that the learned potential PET-MAD proposed. The other methods are single points on that structure. The electrodes are strained onto the film, by amounts and in cells that can differ between members. An alloy is one ordered arrangement. A stack with an electrode of pure Fe, Co or Ni has collinear spin, and any other has no spin, even if it's magnetic. These energies have no measured values to be checked against. Faces of nearly the same energy can have very different barriers, and the search can miss a lower one. Between HfO₂, Hf₀.₅Zr₀.₅O₂ and ZrO₂ on one electrode, beyond the usual shift between those films, 30% of the barriers differed by over 0.25 eV (14% of their mean), and the worst by 2.5 eV, which can reverse the change on switching. So such a difference may come from the face that was found, and not from the film or electrode."], "members": [{"member": "Mo(110)", "note": "Its cell has 83 Å², with an electrode strained by up to 4%.", "r²SCAN+rVV10": 0.44, "PBEsol": 0.39, "LDA": 0.39, "RPBE": 0.37}, {"member": "Pt(111)", "note": "Its cell has 28 Å², with an electrode strained by up to 2%. It has doubts on a distorted electrode.", "r²SCAN+rVV10": 2.58, "PBEsol": 2.62, "LDA": 2.67, "RPBE": 2.5}, {"member": "Ti-ended TiN(111)", "note": "Its cell has 28 Å², with an electrode strained by up to 6%.", "r²SCAN+rVV10": -0.29, "PBEsol": -0.26, "LDA": -0.27, "RPBE": -0.31}], "agreement": {"margin": 0.03, "all methods": {"on_each_member's_sign": {"agree": 3, "disagree": 0}, "on_each_pair's_order": {"agree": 3, "disagree": 0}}, "PBEsol against r²SCAN+rVV10": {"on_each_member's_sign": {"agree": 3, "disagree": 0}, "on_each_pair's_order": {"agree": 3, "disagree": 0}, "mean_difference": 0.00667, "mean_absolute_difference_as_percent_of_the_mean_size": 3.6, "mean_absolute_difference_in_changes_between_members_as_percent_of_their_mean_size": 3.1}, "LDA against r²SCAN+rVV10": {"on_each_member's_sign": {"agree": 3, "disagree": 0}, "on_each_pair's_order": {"agree": 3, "disagree": 0}, "mean_difference": 0.02, "mean_absolute_difference_as_percent_of_the_mean_size": 4.8, "mean_absolute_difference_in_changes_between_members_as_percent_of_their_mean_size": 4.9}, "RPBE against r²SCAN+rVV10": {"on_each_member's_sign": {"agree": 3, "disagree": 0}, "on_each_pair's_order": {"agree": 3, "disagree": 0}, "mean_difference": -0.0567, "mean_absolute_difference_as_percent_of_the_mean_size": 5.1, "mean_absolute_difference_in_changes_between_members_as_percent_of_their_mean_size": 2.1}}}]}